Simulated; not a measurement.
{"formula": "LiAg2In", "space_group": "Fm-3m", "property": "plasma frequency and Fermi velocity", "method": {"name": "r²SCAN", "program": "The DFT code and BoltzTraP2 26.3.1", "known_error": "In our tests on 28 metals, its plasma frequencies missed the measured ones by 13% in the median and were mostly too high, most of all in the magnets Fe and FeSn, at 1.7 and 2.6 times the measured."}, "notes": ["BoltzTraP2 interpolated the bands from 104 irreducible k-points. The sums over the Fermi surface are at 300 K, without spin–orbit coupling. The plasma frequency is Drude's, unscreened. All electrons are taken to have one mean free path λ, which isn't calculated. Correlations that make electrons heavier are left out."], "values": {"plasma_frequency_eV": 8.35, "rms_fermi_velocity_1e5_m_per_s": 13.3, "resistivity_times_mean_free_path_1e-16_ohm_m2": 9.52}, "structure": {"cell": {"a": 6.571}, "sites": [["Li", "4a", 0, 0, 0], ["Ag", "8c", 0.25, 0.25, 0.25], ["In", "4b", 0.5, 0.5, 0.5]], "relaxed_in": "r²SCAN", "starting_structure": "a measured one from the Crystallography Open Database"}, "ground_state": {"method": "r²SCAN", "program": "dft", "energy_above_hull_meV_per_atom": 0, "magnetic_order": "none"}, "run_times": {"this_property": ["r²SCAN single point with band energies, 3 runs (4 atoms, 9×9×9 k-mesh): from 5 s (bands at 45 k-points) to 10 s (bands at 320 k-points) on 4 vCPUs (AMD EPYC), summing to 22 s.", "BoltzTraP2, band interpolation and Boltzmann transport, 2 runs (4 atoms, 3 bands): 8 s (45 irreducible k-points) and 9 s (104 irreducible k-points) on 4 vCPUs (AMD EPYC).", "Together these used 2.6 vCPU-minutes."]}}